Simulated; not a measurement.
{"material": "amorphous Y₀.₉La₀.₁O₁.₅ on Si₃Ge", "family": "amorphous insulators on silicon, germanium and other cubic channels", "design": {"channel": "Si3Ge", "host": "Y", "guest": "La", "share": 0.1, "nitrogen": 0}, "what": "one periodic stack of amorphous Y₀.₉La₀.₁O₁.₅ and Si₃Ge(001), with two interfaces", "formula": "La4Y40Ge24O82Si64", "method": "A stack is periodic, with two abrupt interfaces on Si₃Ge(001), and has no native oxide, interlayer, hydrogen or fixed charge. The insulator has just enough extra anions to take the electrons of the faces' cut bonds. The channel is an unstrained, ordered cell of eight atoms, and not a random alloy. The insulator was melted and quenched between the faces by the learned potential PET-MAD, with every mass set to 25 u, under restraints that keep the channel whole, its back bonds free of anions, the anions apart and the film unpolarised. Then r²SCAN relaxed it for up to about eight steps at one k-point, with the channel's inner planes held, and lined up the two sides by the potentials at their atoms. The insulator's edges are medians over 6 cells of the glass alone, which PET-MAD quenched and r²SCAN relaxed. They are from PBE0 with 1/ε∞ of exact exchange, in one snapshot of PET-MAD's zero-point and 300 K vibrations. The channel's edges are HSE06's at r²SCAN's lattice, with the valence edge raised as spin–orbit coupling raises r²SCAN's. The code is our DFT code, but for the channel's lattice and spin–orbit shift and the glass's ε∞, which are VASP's.", "check_against_measurements": {"summary": "This method failed its check, against internal photoemission from one group on 12 channels and photoemission from seven groups on silicon. Between channels, a change in the insulator's conduction edge over the channel's valence edge was 0.68 eV off (root mean square), where 0.5 was allowed and predicting no change gives 0.70. A change of insulator was 0.69 eV off for electrons, against 0.64, and 0.87 for holes, against 0.92. Without silica, both were about twice as far off as predicting no change. Against internal photoemission, the conduction edges of insulators other than silica lay 0.5 eV too low on silicon, on average, and 0.5 eV too high on germanium. Barriers for holes were 0.7 eV too high on average, and Al₂O₃'s and HfO₂'s on silicon 0.9 to 2.3 eV too high. Nine of the alloy channels weren't compared, SiGe among them. The channel's gap, which the barrier for electrons subtracts, is unchecked, as are the density, the permittivity and the bonds.", "properties": {}}, "caveats": ["The potential feels no long-range field, and it sets where the ions near the interface end up, and so the interface's dipole. Melting eight pairs again in r²SCAN moved their mean barriers by up to 0.7 eV, and the standard errors leave that out.", "A stack has a gap if r²SCAN gives it over 0.3 eV at its one k-point. The others are averaged in, and the mean is unsound if they are the majority.", "By our own rule, a cell is partly crystallised if its cations' strongest Bragg peak is over half a perfect crystal's. Glassy ones have 0.15 to 0.4 of it, and some lie between.", "The hybrid's gaps of these glasses can miss those of real films by about 2 eV either way. Silica's is 9.9 eV against a measured 8.9 (Afanas'ev and Stesmans, 2000)."], "against_photoemission": "This very pair wasn't compared. In the check's Y₂O₃ on Si, the insulator's conduction edge over the channel's valence edge is 0.13 eV below the median of 2 series of measurements (whose values span 0.4 eV), and the barrier for holes is 0.14 eV below the median of 2 series of measurements (whose values span 0.8 eV). This design may miss by another amount.", "this_stack": {"electron_barrier_ev": 1.946, "hole_barrier_ev": 2.7, "r2scan_gap_at_one_k_point_ev": 1.042}, "mean_of_all_stacks": {"electron_barrier_ev": 1.807, "hole_barrier_ev": 2.84, "percent_with_a_gap": 100.0}, "partly_crystallised": false, "strongest_bragg_peak_of_the_cations": 0.387, "mean_atom_of_the_channel_faces": {"bonds_to_insulator_anions": 2.0, "bonds_to_insulator_cations": 0.0, "bonds_along_the_face": 0.0, "share_with_under_four_bonds": 0.0}, "largest_force_left_ev_angstrom": 0.393, "quench_ps": 13.8, "structure_from_learned_potential": {"lattice_angstrom": [[10.99, 0.0, 0.0], [0.0, 10.99, 0.0], [0.0, 0.0, 31.851]], "sites_fractional": [["Si", 0.0195, 0.0043, 0.4369], ["Si", 0.2192, 0.2235, 0.432], ["Si", 0.0189, 0.5418, 0.4413], ["Si", 0.2537, 0.7155, 0.4325], ["Si", 0.5253, 0.0426, 0.4378], ["Si", 0.7451, 0.2312, 0.4326], ["Si", 0.5174, 0.5068, 0.4216], ["Si", 0.7216, 0.7293, 0.438], ["Ge", 0.11, 0.3784, 0.3949], ["Si", 0.3778, 0.1314, 0.3913], ["Ge", 0.1342, 0.8666, 0.3936], ["Si", 0.3754, 0.6175, 0.3828], ["Ge", 0.6359, 0.3634, 0.3864], ["Si", 0.8814, 0.1165, 0.3914], ["Ge", 0.6161, 0.8781, 0.3952], ["Si", 0.8785, 0.6374, 0.3937], ["Si", 0.9957, 0.249, 0.347], ["Ge", 0.2539, 0.9995, 0.3472], ["Si", 0.0017, 0.7531, 0.3471], ["Ge", 0.242, 0.4914, 0.3448], ["Si", 0.4979, 0.2494, 0.3447], ["Ge", 0.749, 0.9962, 0.3475], ["Si", 0.4995, 0.754, 0.3455], ["Ge", 0.7588, 0.5052, 0.3464], ["Si", 0.1236, 0.1264, 0.3019], ["Si", 0.3764, 0.3736, 0.3019], ["Si", 0.1236, 0.6264, 0.3019], ["Si", 0.3764, 0.8736, 0.3019], ["Si", 0.6236, 0.1264, 0.3019], ["Si", 0.8764, 0.3736, 0.3019], ["Si", 0.6236, 0.6264, 0.3019], ["Si", 0.8764, 0.8736, 0.3019], ["Si", 0.9986, 0.0014, 0.2597], ["Si", 0.2514, 0.2486, 0.2597], ["Si", 0.9986, 0.5014, 0.2597], ["Si", 0.2514, 0.7486, 0.2597], ["Si", 0.4986, 0.0014, 0.2597], ["Si", 0.7514, 0.2486, 0.2597], ["Si", 0.4986, 0.5014, 0.2597], ["Si", 0.7514, 0.7486, 0.2597], ["Ge", 0.1236, 0.3736, 0.2166], ["Si", 0.3764, 0.1264, 0.2166], ["Ge", 0.1236, 0.8736, 0.2166], ["Si", 0.3764, 0.6264, 0.2166], ["Ge", 0.6236, 0.3736, 0.2166], ["Si", 0.8764, 0.1264, 0.2166], ["Ge", 0.6236, 0.8736, 0.2166], ["Si", 0.8764, 0.6264, 0.2166], ["Si", 0.9986, 0.2486, 0.1725], ["Ge", 0.2514, 0.0014, 0.1725], ["Si", 0.9986, 0.7486, 0.1725], ["Ge", 0.2514, 0.5014, 0.1725], ["Si", 0.4986, 0.2486, 0.1725], ["Ge", 0.7514, 0.0014, 0.1725], ["Si", 0.4986, 0.7486, 0.1725], ["Ge", 0.7514, 0.5014, 0.1725], ["Si", 0.1236, 0.1264, 0.1294], ["Si", 0.3764, 0.3736, 0.1294], ["Si", 0.1236, 0.6264, 0.1294], ["Si", 0.3764, 0.8736, 0.1294], ["Si", 0.6236, 0.1264, 0.1294], ["Si", 0.8764, 0.3736, 0.1294], ["Si", 0.6236, 0.6264, 0.1294], ["Si", 0.8764, 0.8736, 0.1294], ["Si", 0.9999, 0.0019, 0.0891], ["Si", 0.2473, 0.2532, 0.0886], ["Si", 0.9938, 0.503, 0.086], ["Si", 0.2507, 0.7489, 0.0876], ["Si", 0.4984, 0.0029, 0.0874], ["Si", 0.7518, 0.2506, 0.0836], ["Si", 0.5042, 0.4957, 0.086], ["Si", 0.7459, 0.7511, 0.0864], ["Ge", 0.11, 0.3638, 0.0445], ["Si", 0.3836, 0.1412, 0.0477], ["Ge", 0.1292, 0.8825, 0.0463], ["Si", 0.3702, 0.6177, 0.0466], ["Ge", 0.6286, 0.3771, 0.0355], ["Si", 0.8808, 0.1188, 0.0438], ["Ge", 0.6077, 0.8683, 0.0425], ["Si", 0.8744, 0.633, 0.0424], ["Si", 0.0199, 0.2162, 0.9985], ["Ge", 0.2521, 0.0251, 0.0047], ["Si", 0.9868, 0.7802, 0.005], ["Ge", 0.2494, 0.4817, 0.0028], ["Si", 0.4734, 0.271, 0.9969], ["Ge", 0.763, 0.9759, 0.0025], ["Si", 0.49, 0.725, 1.0], ["Ge", 0.7346, 0.5413, 0.9889], ["Y", 0.5561, 0.4654, 0.5925], ["O", 0.3523, 0.601, 0.8867], ["Y", 0.0267, 0.584, 0.821], ["O", 0.2084, 0.8064, 0.6325], ["Y", 0.2197, 0.9991, 0.6244], ["O", 0.6489, 0.9457, 0.6033], ["O", 0.9695, 0.5426, 0.6511], ["La", 0.0011, 0.7617, 0.5234], ["O", 0.5526, 0.4612, 0.9182], ["O", 0.2151, 0.3286, 0.5692], ["O", 0.6407, 0.1334, 0.447], ["O", 0.5221, 0.9843, 0.7985], ["Y", 0.0971, 0.0807, 0.7388], ["Y", 0.8351, 0.1268, 0.9043], ["Y", 0.3486, 0.9065, 0.5189], ["Y", 0.4829, 0.3614, 0.7541], ["Y", 0.6889, 0.9174, 0.8382], ["O", 0.4948, 0.2108, 0.9522], ["Y", 0.0024, 0.9486, 0.8341], ["O", 0.3658, 0.7698, 0.8021], ["O", 0.4765, 0.7864, 0.5502], ["O", 0.2053, 0.5081, 0.95], ["Y", 0.0378, 0.3997, 0.9073], ["O", 0.1379, 0.6331, 0.4531], ["O", 0.6432, 0.0953, 0.8746], ["O", 0.6662, 0.5651, 0.5431], ["O", 0.1881, 0.8252, 0.5427], ["Y", 0.3203, 0.9551, 0.8234], ["O", 0.0587, 0.7364, 0.9634], ["O", 0.7156, 0.7672, 0.7762], ["O", 0.8711, 0.8562, 0.983], ["O", 0.5092, 0.2738, 0.6276], ["Y", 0.8079, 0.4298, 0.5215], ["O", 0.3515, 0.4099, 0.7057], ["Y", 0.3843, 0.5769, 0.8182], ["O", 0.0012, 0.0263, 0.9027], ["O", 0.6122, 0.6475, 0.633], ["O", 0.0627, 0.04, 0.6728], ["Y", 0.6625, 0.2836, 0.6704], ["O", 0.8529, 0.8329, 0.8641], ["La", 0.0847, 0.1903, 0.5281], ["O", 0.8807, 0.7643, 0.582], ["O", 0.0736, 0.7017, 0.7075], ["Y", 0.9084, 0.7818, 0.7431], ["O", 0.8353, 0.7834, 0.6763], ["O", 0.3477, 0.7545, 0.4697], ["O", 0.5971, 0.5991, 0.8446], ["O", 0.199, 0.281, 0.8968], ["O", 0.3913, 0.3725, 0.8386], ["O", 0.8785, 0.5629, 0.7395], ["Y", 0.3652, 0.3728, 0.5199], ["Y", 0.6784, 0.7615, 0.5781], ["O", 0.5647, 0.9355, 0.707], ["Y", 0.019, 0.7355, 0.6383], ["O", 0.0474, 0.7684, 0.7967], ["O", 0.4007, 0.548, 0.5456], ["O", 0.3138, 0.1224, 0.6698], ["La", 0.0689, 0.4761, 0.7155], ["Y", 0.4238, 0.0708, 0.7241], ["O", 0.0689, 0.0846, 0.5865], ["O", 0.3174, 0.9928, 0.9557], ["O", 0.0486, 0.2708, 0.7623], ["O", 0.4065, 0.7496, 0.959], ["Y", 0.7165, 0.9464, 0.666], ["Y", 0.6984, 0.4403, 0.8729], ["Y", 0.3687, 0.398, 0.9102], ["O", 0.1325, 0.1266, 0.9835], ["O", 0.0548, 0.3872, 0.839], ["Y", 0.5365, 0.664, 0.9066], ["O", 0.248, 0.2682, 0.4795], ["Y", 0.4587, 0.5792, 0.6859], ["O", 0.841, 0.509, 0.8267], ["Y", 0.522, 0.1791, 0.8285], ["Y", 0.7744, 0.5712, 0.6676], ["O", 0.1557, 0.0858, 0.8281], ["Y", 0.2916, 0.6802, 0.5857], ["Y", 0.1894, 0.0755, 0.9059], ["O", 0.4716, 0.0217, 0.4841], ["O", 0.6408, 0.464, 0.7072], ["Y", 0.5142, 0.6455, 0.502], ["O", 0.5636, 0.2115, 0.7233], ["O", 0.7358, 0.7582, 0.4875], ["O", 0.6183, 0.6129, 0.439], ["O", 0.3514, 0.0467, 0.5711], ["O", 0.9566, 0.9699, 0.7614], ["O", 0.1198, 0.1159, 0.4472], ["O", 0.7935, 0.5634, 0.936], ["Y", 0.0615, 0.4409, 0.5977], ["O", 0.9577, 0.2724, 0.9576], ["O", 0.3701, 0.5189, 0.6279], ["Y", 0.7049, 0.5608, 0.7801], ["O", 0.7987, 0.2982, 0.4736], ["O", 0.7899, 0.1327, 0.6599], ["O", 0.1032, 0.6218, 0.58], ["O", 0.4546, 0.4705, 0.4659], ["O", 0.2071, 0.876, 0.8774], ["O", 0.6558, 0.3371, 0.8098], ["Y", 0.9006, 0.7286, 0.9163], ["Y", 0.5224, 0.8036, 0.757], ["O", 0.3874, 0.0902, 0.8722], ["O", 0.7344, 0.4173, 0.6244], ["O", 0.101, 0.3269, 0.6553], ["O", 0.8558, 0.0945, 0.8335], ["O", 0.3688, 0.2002, 0.7781], ["O", 0.5772, 0.8538, 0.89], ["O", 0.3698, 0.3757, 0.9869], ["O", 0.1994, 0.5555, 0.7814], ["O", 0.9428, 0.3281, 0.5592], ["O", 0.9539, 0.5295, 0.4876], ["La", 0.5406, 0.1186, 0.5731], ["O", 0.384, 0.7368, 0.712], ["Y", 0.3141, 0.3148, 0.6464], ["Y", 0.8879, 0.2858, 0.8128], ["Y", 0.2194, 0.7165, 0.9186], ["O", 0.9847, 0.9568, 0.4832], ["O", 0.7111, 0.0373, 0.9554], ["Y", 0.5157, 0.0234, 0.9228], ["Y", 0.9732, 0.1714, 0.6373], ["Y", 0.2185, 0.7561, 0.7497], ["O", 0.0466, 0.6154, 0.8889], ["Y", 0.2116, 0.2759, 0.8196], ["O", 0.2588, 0.9609, 0.7538], ["O", 0.5046, 0.5717, 0.7629], ["O", 0.6101, 0.653, 0.9804], ["O", 0.8553, 0.3138, 0.8828], ["O", 0.5361, 0.3113, 0.5442]]}, "structure_after_r2scan": {"lattice_angstrom": [[10.99, 0.0, 0.0], [0.0, 10.99, 0.0], [0.0, 0.0, 31.851]], "sites_fractional": [["Si", 0.0212, 0.9954, 0.4359], ["Si", 0.2158, 0.2176, 0.4308], ["Si", 0.0166, 0.5408, 0.44], ["Si", 0.2523, 0.7134, 0.4291], ["Si", 0.5241, 0.0423, 0.4368], ["Si", 0.7464, 0.2307, 0.433], ["Si", 0.5164, 0.5057, 0.4179], ["Si", 0.715, 0.7314, 0.4373], ["Ge", 0.1077, 0.375, 0.3949], ["Si", 0.3775, 0.1321, 0.3909], ["Ge", 0.1344, 0.8643, 0.3911], ["Si", 0.3745, 0.6157, 0.3801], ["Ge", 0.6389, 0.3617, 0.3858], ["Si", 0.8823, 0.1138, 0.3924], ["Ge", 0.6138, 0.8794, 0.3942], ["Si", 0.8767, 0.639, 0.3942], ["Si", 0.994, 0.2464, 0.3468], ["Ge", 0.2547, 0.0005, 0.3463], ["Si", 0.0001, 0.7511, 0.3462], ["Ge", 0.2391, 0.4886, 0.344], ["Si", 0.4987, 0.2493, 0.3443], ["Ge", 0.7491, 0.9977, 0.3471], ["Si", 0.4993, 0.7541, 0.3445], ["Ge", 0.7593, 0.5065, 0.346], ["Si", 0.1236, 0.1264, 0.3019], ["Si", 0.3764, 0.3736, 0.3019], ["Si", 0.1236, 0.6264, 0.3019], ["Si", 0.3764, 0.8736, 0.3019], ["Si", 0.6236, 0.1264, 0.3019], ["Si", 0.8764, 0.3736, 0.3019], ["Si", 0.6236, 0.6264, 0.3019], ["Si", 0.8764, 0.8736, 0.3019], ["Si", 0.9986, 0.0014, 0.2597], ["Si", 0.2514, 0.2486, 0.2597], ["Si", 0.9986, 0.5014, 0.2597], ["Si", 0.2514, 0.7486, 0.2597], ["Si", 0.4986, 0.0014, 0.2597], ["Si", 0.7514, 0.2486, 0.2597], ["Si", 0.4986, 0.5014, 0.2597], ["Si", 0.7514, 0.7486, 0.2597], ["Ge", 0.1236, 0.3736, 0.2166], ["Si", 0.3764, 0.1264, 0.2166], ["Ge", 0.1236, 0.8736, 0.2166], ["Si", 0.3764, 0.6264, 0.2166], ["Ge", 0.6236, 0.3736, 0.2166], ["Si", 0.8764, 0.1264, 0.2166], ["Ge", 0.6236, 0.8736, 0.2166], ["Si", 0.8764, 0.6264, 0.2166], ["Si", 0.9986, 0.2486, 0.1725], ["Ge", 0.2514, 0.0014, 0.1725], ["Si", 0.9986, 0.7486, 0.1725], ["Ge", 0.2514, 0.5014, 0.1725], ["Si", 0.4986, 0.2486, 0.1725], ["Ge", 0.7514, 0.0014, 0.1725], ["Si", 0.4986, 0.7486, 0.1725], ["Ge", 0.7514, 0.5014, 0.1725], ["Si", 0.1236, 0.1264, 0.1294], ["Si", 0.3764, 0.3736, 0.1294], ["Si", 0.1236, 0.6264, 0.1294], ["Si", 0.3764, 0.8736, 0.1294], ["Si", 0.6236, 0.1264, 0.1294], ["Si", 0.8764, 0.3736, 0.1294], ["Si", 0.6236, 0.6264, 0.1294], ["Si", 0.8764, 0.8736, 0.1294], ["Si", 0.0031, 0.9985, 0.0876], ["Si", 0.2477, 0.2529, 0.0882], ["Si", 0.9948, 0.5019, 0.0856], ["Si", 0.2509, 0.7485, 0.0871], ["Si", 0.4995, 0.0017, 0.0876], ["Si", 0.754, 0.2502, 0.0836], ["Si", 0.5059, 0.494, 0.086], ["Si", 0.7467, 0.7507, 0.0859], ["Ge", 0.1108, 0.3635, 0.0431], ["Si", 0.3839, 0.138, 0.0478], ["Ge", 0.1288, 0.875, 0.0427], ["Si", 0.3739, 0.6178, 0.0468], ["Ge", 0.6297, 0.3741, 0.0355], ["Si", 0.8835, 0.1199, 0.0432], ["Ge", 0.6092, 0.87, 0.0417], ["Si", 0.8775, 0.6344, 0.0417], ["Si", 0.0243, 0.2129, 0.9967], ["Ge", 0.2558, 0.0218, 0.0045], ["Si", 0.9828, 0.7774, 0.9994], ["Ge", 0.2556, 0.481, 0.0038], ["Si", 0.4752, 0.2661, 0.9971], ["Ge", 0.7655, 0.9783, 0.0026], ["Si", 0.4948, 0.7235, 0.9999], ["Ge", 0.7353, 0.5394, 0.992], ["Y", 0.5555, 0.4595, 0.5856], ["O", 0.3616, 0.5991, 0.8842], ["Y", 0.0489, 0.571, 0.8174], ["O", 0.2233, 0.7956, 0.6323], ["Y", 0.2406, 0.9891, 0.6276], ["O", 0.6605, 0.9414, 0.5969], ["O", 0.9798, 0.5253, 0.6528], ["La", 0.0109, 0.7429, 0.5243], ["O", 0.5579, 0.4638, 0.9208], ["O", 0.2313, 0.318, 0.5678], ["O", 0.6399, 0.1326, 0.445], ["O", 0.536, 0.9848, 0.7955], ["Y", 0.1205, 0.0665, 0.7443], ["Y", 0.8457, 0.1182, 0.9046], ["Y", 0.3453, 0.9019, 0.5162], ["Y", 0.5332, 0.3593, 0.747], ["Y", 0.7042, 0.9226, 0.8369], ["O", 0.4947, 0.2108, 0.951], ["Y", 0.0201, 0.9374, 0.8356], ["O", 0.3892, 0.7558, 0.8008], ["O", 0.472, 0.7815, 0.5468], ["O", 0.219, 0.5105, 0.9504], ["Y", 0.0422, 0.3852, 0.9019], ["O", 0.1376, 0.6309, 0.4503], ["O", 0.6525, 0.099, 0.8745], ["O", 0.6633, 0.5606, 0.5367], ["O", 0.1917, 0.8102, 0.5413], ["Y", 0.3395, 0.9403, 0.8234], ["O", 0.0458, 0.7284, 0.9565], ["O", 0.7352, 0.7698, 0.7793], ["O", 0.8722, 0.8648, 0.9824], ["O", 0.5245, 0.2678, 0.6205], ["Y", 0.8126, 0.4221, 0.5254], ["O", 0.388, 0.4041, 0.7032], ["Y", 0.4116, 0.5633, 0.8174], ["O", 0.0204, 0.0434, 0.897], ["O", 0.614, 0.6454, 0.6235], ["O", 0.0912, 0.0177, 0.6778], ["Y", 0.6849, 0.2761, 0.6586], ["O", 0.8643, 0.8375, 0.8665], ["La", 0.0994, 0.178, 0.532], ["O", 0.8783, 0.7311, 0.5835], ["O", 0.0891, 0.6892, 0.708], ["Y", 0.9284, 0.771, 0.7445], ["O", 0.8501, 0.7714, 0.6766], ["O", 0.3457, 0.7546, 0.4662], ["O", 0.6052, 0.5879, 0.8474], ["O", 0.2104, 0.2793, 0.8933], ["O", 0.4145, 0.3622, 0.843], ["O", 0.9194, 0.5545, 0.761], ["Y", 0.3685, 0.367, 0.5153], ["Y", 0.6817, 0.7597, 0.5672], ["O", 0.5864, 0.9242, 0.7043], ["Y", 0.0372, 0.721, 0.6408], ["O", 0.0756, 0.7592, 0.7976], ["O", 0.402, 0.5411, 0.5424], ["O", 0.3424, 0.1137, 0.6696], ["La", 0.0819, 0.455, 0.7179], ["Y", 0.454, 0.0671, 0.725], ["O", 0.0864, 0.0799, 0.5936], ["O", 0.3278, 0.9915, 0.9559], ["O", 0.0339, 0.2572, 0.7498], ["O", 0.4116, 0.7471, 0.9584], ["Y", 0.7315, 0.9338, 0.6603], ["Y", 0.7105, 0.4328, 0.8803], ["Y", 0.3762, 0.4, 0.9133], ["O", 0.1389, 0.125, 0.9814], ["O", 0.0606, 0.3672, 0.8316], ["Y", 0.5392, 0.6672, 0.9071], ["O", 0.2458, 0.2615, 0.4782], ["Y", 0.4792, 0.5735, 0.6806], ["O", 0.8542, 0.5535, 0.8502], ["Y", 0.5305, 0.1837, 0.8298], ["Y", 0.782, 0.57, 0.6498], ["O", 0.172, 0.0821, 0.8179], ["Y", 0.3042, 0.6742, 0.5843], ["Y", 0.2066, 0.0734, 0.9066], ["O", 0.4744, 0.0206, 0.484], ["O", 0.6612, 0.4587, 0.6909], ["Y", 0.5101, 0.6419, 0.4976], ["O", 0.5965, 0.2054, 0.7139], ["O", 0.7125, 0.7619, 0.4874], ["O", 0.615, 0.6139, 0.435], ["O", 0.3521, 0.0382, 0.5687], ["O", 0.9774, 0.9544, 0.7631], ["O", 0.1223, 0.1058, 0.4455], ["O", 0.7982, 0.539, 0.9394], ["Y", 0.0816, 0.4277, 0.5984], ["O", 0.9641, 0.2647, 0.9542], ["O", 0.3791, 0.5109, 0.6254], ["Y", 0.7326, 0.5706, 0.7932], ["O", 0.7965, 0.2965, 0.4747], ["O", 0.8094, 0.1199, 0.6544], ["O", 0.115, 0.6114, 0.5822], ["O", 0.4491, 0.4702, 0.4615], ["O", 0.2133, 0.876, 0.8759], ["O", 0.6917, 0.3432, 0.8065], ["Y", 0.904, 0.6836, 0.9041], ["Y", 0.5429, 0.7953, 0.7555], ["O", 0.3937, 0.0893, 0.8692], ["O", 0.7491, 0.4128, 0.6069], ["O", 0.1283, 0.3189, 0.6563], ["O", 0.8589, 0.0771, 0.8309], ["O", 0.4028, 0.2121, 0.7748], ["O", 0.5732, 0.8559, 0.8852], ["O", 0.3716, 0.3708, 0.9876], ["O", 0.2238, 0.5372, 0.7795], ["O", 0.9665, 0.3244, 0.5562], ["O", 0.9536, 0.5312, 0.4868], ["La", 0.5432, 0.1093, 0.565], ["O", 0.4046, 0.7227, 0.7116], ["Y", 0.3365, 0.3054, 0.6469], ["Y", 0.8921, 0.2592, 0.8087], ["Y", 0.2231, 0.708, 0.9179], ["O", 0.9909, 0.9384, 0.4814], ["O", 0.7143, 0.0381, 0.9544], ["Y", 0.5258, 0.0225, 0.9226], ["Y", 0.0018, 0.1568, 0.6473], ["Y", 0.2402, 0.7434, 0.749], ["O", 0.0756, 0.5942, 0.8858], ["Y", 0.2372, 0.2715, 0.8217], ["O", 0.2893, 0.9478, 0.753], ["O", 0.5472, 0.5646, 0.7617], ["O", 0.6162, 0.654, 0.9794], ["O", 0.864, 0.3008, 0.8782], ["O", 0.5402, 0.3043, 0.5377]]}, "definitions": "The barrier for holes is the channel's valence edge less the insulator's, and that for electrons is the insulator's conduction edge less the channel's. By our own rule, the glass's valence edge passes over one filled level for every 20 anions, which in oxides usually puts it 0.2 to 0.7 eV under the highest, and with nitrogen can put it further. Its conduction edge passes over up to as many empty levels that are spread over fewer than ten atoms.", "run_times": ["r²SCAN and HSE06 on the channel's crystal in our DFT code (8 atoms): 120 s on 16 vCPUs (Intel Xeon).", "melt, quench and vibrations of the glass with PET-MAD, 6 runs (100 atoms): 885 to 1,551 s each on 4 vCPUs (AMD EPYC, Intel Xeon).", "r²SCAN relaxation of the glass in our DFT code, 6 runs (100 atoms): 104 to 495 s each on 16 vCPUs (AMD EPYC, Intel Xeon).", "levels of the glass in our DFT code, once with HSE06 and twice with dielectric-dependent PBE0, 6 runs (100 atoms): 211 to 516 s each on 16 vCPUs (AMD EPYC, Intel Xeon).", "melt and quench of the insulator on the channel with PET-MAD, 10 runs (214 atoms): 561 to 1,478 s each on 16 vCPUs (AMD EPYC, Intel Xeon).", "r²SCAN relaxation of the stack in our DFT code, 10 runs (214 atoms): 145 to 557 s each on 16 vCPUs (AMD EPYC, Intel Xeon)."]}